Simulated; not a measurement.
{"formula": "PbV2Cl6", "space_group": "P-31m", "property": "altermagnetism and spin splitting", "method": {"name": "r²SCAN+U+rVV10 (U = 1 eV on V)", "program": "dft", "known_error": "Its classing of a given order agreed with a second analysis for all 137 antiferromagnets in our tests, so it is as sure as the calculated order and structure."}, "notes": ["The values leave out spin–orbit coupling.", "The remaining notes are on the crystal's structure and ground state.", "In our tests on five chlorides and bromides, the gap in r²SCAN with a U was up to 1.5 eV too narrow.", "With spin–orbit coupling a gap in r²SCAN+U+rVV10 is usually too narrow, so it needn't be nearer the real one than the gap without.", "r²SCAN+U+rVV10 can choose the wrong magnetic order, or give one to a crystal that really has none."], "structure": {"cell": {"a": 6.419, "c": 6.209}, "sites": [["Pb", "1a", 0, 0, 0], ["V", "2d", "1/3", "2/3", 0.5], ["Cl", "6k", 0.365, 0, 0.2714]], "relaxed_in": "r²SCAN+U+rVV10 (U = 1 eV on V)", "starting_structure": "a calculated one from the Alexandria database"}, "values": {"is_altermagnet": false, "largest_spin_moment_within_a_sphere_μB": 2.47}, "ground_state": {"method": "r²SCAN+U+rVV10", "program": "dft", "energy_above_hull_meV_per_atom": 33, "magnetic_order": "antiferromagnetic"}, "notes_on_the_results": {"notes": ["In the calculated order, spins are opposed in all of the V–V pairs at 3.71 Å. The real crystal's pattern can be another.", "It isn't an altermagnet, since a translation takes one spin's atoms to the other's, which makes the two spins' bands the same at every k-point. None of the orders that were searched is one."]}}